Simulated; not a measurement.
{"formula": "Ag8SF6", "space_group": "R-3", "property": "Seebeck coefficient against doping and temperature", "of": {"carriers": "electrons"}, "method": {"name": "Boltzmann equation at a constant relaxation time, on HSE06's bands with spin–orbit coupling, as our own script fitted them to its levels and r²SCAN's", "program": "The DFT code and BoltzTraP2 26.3.1", "known_error": "In our tests on 16 doped crystals with gaps under 1 eV in r²SCAN, it missed 66 measured coefficients by 20 μV/K in the median, and nine in ten by under 70."}, "notes": ["BoltzTraP2 interpolated the bands from 175 k-points that symmetry leaves distinct, and misses further points near the edges by about 1 meV.", "Each mass is that of one parabolic band with as many electrons and the same conductivity or Seebeck coefficient. Those are of the electrons alone, and count the undoped crystal's own among them.", "The values without an axis are for grains of all orientations side by side.", "While one sign of carrier conducts, the coefficient depends on how the relaxation time changes with energy, and not on its length. The second set of values has scattering in proportion to the density of states, which in doped crystals missed measurements by more, nearly always falling short, and sometimes had the wrong sign.", "The highest power factor is sought among the dopings of 10¹⁷ to 10²¹ per cm³ that give the coefficient the carriers' own sign, and leave the Fermi level within 0.5 eV of the gap.", "Doping only moves the Fermi level in the static crystal's bands, which is crude at 10²¹ per cm³. Phonon drag and polarons are left out, and whether the crystal can be so doped or so heated isn't calculated.", "The remaining notes are on the crystal's structure and ground state.", "r²SCAN puts Cu's and Ag's filled d levels too high, so such a compound's gap is typically 1 to 2 eV too narrow, and can close."], "caution": "Some of these results are doubtful; see the notes after them.", "structure": {"cell": {"a": 9.151, "c": 9.879}, "sites": [["Ag", "6c", 0, 0, 0.3502], ["Ag", "18f", 0.0204, 0.2249, 0.1441], ["S", "3a", 0, 0, 0], ["F", "18f", 0.0227, 0.2583, 0.6162]], "relaxed_in": "r²SCAN", "starting_structure": "a calculated one from the Alexandria database"}, "values": {"net_doping_per_cm3": [1e+18, 1e+19, 1e+20, 1e+21], "seebeck_coefficient_microvolt_per_K": {"300 K": [-375, -187, -56, null], "600 K": [-466, -272, -106, null], "900 K": [-510, -324, -146, null]}, "seebeck_coefficient_with_scattering_by_density_of_states_microvolt_per_K": {"300 K": [-325, -145, -33, null], "600 K": [-415, -223, -68, null], "900 K": [-464, -272, -100, null]}, "seebeck_coefficient_by_axis_microvolt_per_K": {"a": {"300 K": [-374, -186, -56, null], "600 K": [-465, -271, -106, null], "900 K": [-508, -323, -146, null]}, "c": {"300 K": [-377, -189, -57, null], "600 K": [-468, -273, -107, null], "900 K": [-512, -326, -148, null]}}, "conductivity_over_relaxation_time_1e18_per_ohm_m_s": {"300 K": [0.069, 0.68, 6.3, null], "600 K": [0.066, 0.66, 6.1, null], "900 K": [0.066, 0.63, 6.0, null]}, "conductivity_over_relaxation_time_by_axis_1e18_per_ohm_m_s": {"a": {"300 K": [0.067, 0.67, 6.1, null], "600 K": [0.064, 0.64, 5.9, null], "900 K": [0.064, 0.61, 5.7, null]}, "c": {"300 K": [0.072, 0.72, 6.8, null], "600 K": [0.07, 0.7, 6.6, null], "900 K": [0.07, 0.67, 6.4, null]}}, "undoped_seebeck_coefficient_microvolt_per_K": {"600 K": -616, "900 K": -449}, "undoped_seebeck_coefficient_with_scattering_by_density_of_states_microvolt_per_K": {"600 K": -902, "900 K": -601}, "undoped_seebeck_coefficient_by_axis_microvolt_per_K": {"a": {"600 K": -604, "900 K": -438}, "c": {"600 K": -637, "900 K": -470}}, "undoped_conductivity_over_relaxation_time_1e18_per_ohm_m_s": {"600 K": 0.00023, "900 K": 0.014}, "undoped_conductivity_over_relaxation_time_by_axis_1e18_per_ohm_m_s": {"a": {"600 K": 0.00023, "900 K": 0.014}, "c": {"600 K": 0.00025, "900 K": 0.015}}, "undoped_carriers_of_each_sign_per_cm3": {"600 K": 3000000000000000.0, "900 K": 1.9e+17}, "fermi_level_above_the_conduction_band_bottom_eV": {"300 K": [-0.05, 0.02, 0.18, null], "600 K": [-0.15, -0.02, 0.17, null], "900 K": [-0.27, -0.09, 0.15, null]}, "conductivity_mass_in_electron_masses": {"300 K": [0.41, 0.41, 0.45, null], "600 K": [0.43, 0.43, 0.46, null], "900 K": [0.45, 0.45, 0.47, null]}, "seebeck_mass_in_electron_masses": {"300 K": [0.4, 0.4, 0.41, null], "600 K": [0.4, 0.41, 0.42, null], "900 K": [0.41, 0.41, 0.42, null]}, "highest_power_factor_over_relaxation_time_1e10_W_per_m_K2_s": {"300 K": 2.6, "600 K": 7.1, "900 K": 13}, "doping_at_that_power_factor_per_cm3": {"300 K": 2e+19, "600 K": 6e+19, "900 K": 1e+20}, "seebeck_coefficient_at_that_power_factor_microvolt_per_K": {"300 K": -133, "600 K": -134, "900 K": -132}, "gap_of_these_bands_eV": 1.08}, "ground_state": {"method": "r²SCAN", "program": "dft", "energy_above_hull_meV_per_atom": 11, "magnetic_order": "none"}, "notes_on_the_results": {"notes": ["The bands are r²SCAN's, corrected by a fit to HSE06's own levels at 36 k-points. Near the edges the fit misses a point that is left out of it by about 2 meV, on average.", "The bands have a gap of 1.08 eV, against a gap of 0.30 eV in r²SCAN with spin–orbit coupling.", "Within 0.3 eV of their bottom, the conduction bands have minima at Γ (one valley).", "The undoped crystal's own electrons and holes change the coefficient by 10 μV/K or more up to 10¹⁸ per cm³ at 900 K, and the second set's often at heavier doping and lower temperature too. Those values hang on the gap, and on giving electrons and holes the same relaxation time.", "The undoped values hang on the gap, and the coefficient above all on the assumption that electrons and holes have the same relaxation time. At 600 K they hold only for a perfect crystal, since a real one's defects can outnumber so few carriers. At 600 K the coefficient can be tens of μV/K off, since the sums count no state over 18 kT from the Fermi level. At 300 K the gap is too wide for the sums to give them.", "A null Seebeck coefficient at one doping is where the Fermi level would lie over 0.5 eV beyond the gap, which wasn't calculated."]}, "run_times": {"this_property": ["r²SCAN+SOC single point with band energies, 5 runs (15 atoms, 81 k-points): from 16 s (bands at 32 k-points) to 80 s (bands at 80 k-points) on 16 vCPUs, summing to 3.1 min.", "Gaussian-process model of a hybrid's correction to the bands, 3 runs: 1 to 2 s each on 4 vCPUs (Intel Xeon), summing to 4 s.", "HSE06+SOC single point with band energies, 5 runs (15 atoms, 3×3×3 k-mesh, bands at 6 k-points, light settings): 2.1 to 3.9 min each on 32 vCPUs (Intel Xeon), summing to 16 min.", "BoltzTraP2, band interpolation and Boltzmann transport (15 atoms, 4 bands, 175 irreducible k-points): 3 s on 4 vCPUs (Intel Xeon).", "BoltzTraP2, band interpolation and search for valleys (15 atoms, 4 bands, 175 irreducible k-points): 2 s on 4 vCPUs (Intel Xeon).", "Together these used 9.2 vCPU-hours."]}}